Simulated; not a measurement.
{"formula": "Cs2Tl3F5", "space_group": "C2/m", "property": "orbital make-up of the electronic states", "method": {"name": "r²SCAN, with Löwdin's projections of the states", "program": "our DFT code", "known_error": "In our tests on 61 crystals, our DFT code and VASP agreed within 0.05 eV on a centre and 1 point on a share nine times in ten, but another choice of orbitals often changes a share by 10 to 60% of itself, and typically moves a centre by 0.1 eV, or by 0.3 for an early metal's d and 0.7 for a metal's p."}, "notes": ["Our DFT code projects the states on free atoms' orbitals, made orthogonal by Löwdin's method, and our own script averages over energy, so counts and shares are approximate.", "A shell's centre is the mean energy of the middle 80% of its filled states, over all its element's atoms, and its marks are the means around their 10% and 90% points. Its count includes its share of the bonds, so a formally empty shell has one too.", "What a shell has below the lowest energy that is counted, as in the 2s bands of N, O and F, is left out, so its count can be short.", "Energies are from the valence-band top, and states are counted down to −12 eV, or −17 for Cs 5p and Tl 6s. A shell may have gaps between its marks, so its centre is a mean and needn't be a level. Weight in a distant band can pull a mark far out, and the centre too.", "The shares of the highest filled and the lowest empty state are means over any states that are degenerate with them. Those within 0.3 eV can differ, since a flatter band nearby can outweigh that state.", "The rest of the states lies in shells that aren't named, such as most elements' outer s, or in no orbital, as between the atoms. Most metals' empty p shells aren't projected on, so their neighbours' counts and shares take in part of that weight.", "The empty d shell of Cs isn't projected on, so the other atoms' shares take in part of that weight.", "These states are calculated without spin–orbit coupling, which would split Cs 5p and Tl 6p.", "The remaining notes are on the crystal's structure and ground state.", "Without spin–orbit coupling, the gap in r²SCAN of a halide of Tl or Pb is typically about 10% too narrow.", "With spin–orbit coupling a gap in r²SCAN is usually too narrow, so it needn't be nearer the real one than the gap without."], "structure": {"cell": {"a": 14.29, "b": 4.01, "c": 10.268, "beta": 125.52}, "sites": [["Cs", "4i", 0.1738, 0, 0.7692], ["Tl", "2a", 0, 0, 0], ["Tl", "4i", 0.3877, 0, 0.6279], ["F", "2d", 0, 0.5, 0.5], ["F", "4i", 0.2005, 0, 0.302], ["F", "4i", 0.408, 0, 0.0897]], "relaxed_in": "r²SCAN", "starting_structure": "a calculated one from the Alexandria database"}, "values": {"filled_shells": {"Cs 5p": {"electrons_per_atom": 5.9, "centre_eV": -6.77, "lower_mark_eV": -7.1, "upper_mark_eV": -5.9}, "Tl 6s": {"electrons_per_atom": 1.8, "centre_eV": -2.97, "lower_mark_eV": -4.9, "upper_mark_eV": -0.3}, "Tl 6p": {"electrons_per_atom": 0.6, "centre_eV": -3.23, "lower_mark_eV": -6.2, "upper_mark_eV": -1.6}, "F 2p": {"electrons_per_atom": 5.7, "centre_eV": -2.33, "lower_mark_eV": -3.7, "upper_mark_eV": -1.2}}, "shares_within_0.3_eV_of_the_valence_band_top_percent": {"F 2p": 54, "Tl 6s": 42, "Tl 6p": 2, "the rest": 1}, "shares_within_0.3_eV_of_the_conduction_band_bottom_percent": {"Tl 6p": 80, "F 2p": 9, "Tl 6s": 2, "the rest": 10}, "shares_of_the_highest_filled_state_percent": {"F 2p": 54, "Tl 6s": 44, "the rest": 1}, "shares_of_the_lowest_empty_state_percent": {"Tl 6p": 82, "F 2p": 8, "Tl 6s": 1, "the rest": 10}}, "ground_state": {"method": "r²SCAN", "program": "our DFT code", "energy_above_hull_meV_per_atom": 45, "magnetic_order": "none"}, "notes_on_the_results": {"notes": ["The highest energy at which Cs 5p holds most of the states is −6.17 eV, and the next band begins 1.05 eV above that."]}, "run_times": {"this_property": ["Our DFT code, r²SCAN single point with density of states (10 atoms, 7×7×7 k-mesh, 15×15×15 k-mesh for the density of states): 94 s on 16 vCPUs (Intel Xeon)."]}}